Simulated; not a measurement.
{"formula": "PtO2", "space_group": "Cmce", "property": "one free layer's structure and bands, and the energy to peel it off the crystal", "method": {"name": "r²SCAN+rVV10, with HSE06 for the gap that is marked so", "program": "dft", "known_error": "In our tests its exfoliation energies lay within the wide scatter of measurements for three crystals and 35% under the one measurement for a fourth, the gaps of 11 monolayers were on average a fifth narrower than tunnelling spectra give on a substrate (which itself narrows them), and the ionisation energies of three dichalcogenides were within 0.15 eV of the usual values on a substrate, so that with the narrow gaps their affinities came out 0.4 to 0.6 eV too large, while wide-gap BN's ionisation energy was 1.5 eV too small. Those tests were all without HSE06."}, "notes": ["The layer's other figures leave out spin–orbit coupling.", "The shortest contact between the crystal's layers is O–O.", "The layer was relaxed with about 14 Å of vacuum between its images, keeping its symmetry, and wasn't tested for distortions or unstable vibrations. Its cell is converged to about 0.3% by its stress, with any steps made between relaxations in fixed cells.", "The space group and the ground state are the bulk crystal's, as are the sizes of the errors in the later notes, though their warnings about the method hold for the layer too.", "The remaining notes are on the crystal's structure and ground state.", "In our tests on compounds of Rh, Ir, Pd, Pt or Au with oxygen or a halogen, the gap in r²SCAN+rVV10 was typically 30 to 50% narrower than HSE06's, which may itself be too wide."], "caution": "Some of these results are doubtful; see the notes after them.", "structure": {"free_layer": {"layer_group_in_its_standard_setting": "p-3m1", "cell": {"a": 3.107, "b": 3.107, "gamma": 120.0}, "columns": ["element", "x", "y", "height_Å"], "atoms": [["Pt", 0.0, 0.0, 0.0], ["O", 0.6667, 0.3333, -0.945], ["O", 0.3333, 0.6667, 0.945]], "relaxed_in": "r²SCAN+rVV10"}, "bulk_crystal": {"cell": {"a": 3.129, "b": 5.376, "c": 8.458}, "sites": [["Pt", "4a", 0, 0, 0], ["O", "8f", 0, 0.1656, 0.3895]], "relaxed_in": "r²SCAN+rVV10", "starting_structure": "a calculated one from the Alexandria database"}}, "values": {"exfoliation_energy_meV_per_Å2": 25.3, "exfoliation_energy_meV_per_atom": 71, "exfoliation_energy_from_a_better_stacking_meV_per_Å2": 28.4, "layer_band_gap_eV": 2.13, "layer_gap_is_direct": false, "layer_least_direct_gap_eV": 2.61, "layer_valence_top_at": "a point 0.2 of the way from Γ to M", "layer_conduction_bottom_at": "a point 0.7 of the way from Γ to M", "layer_band_gap_hse06_eV": 3.47, "layer_band_gap_with_spin_orbit_eV": 2.14, "layer_ionisation_energy_eV": 7.29, "layer_electron_affinity_eV": 5.16, "layer_magnetic_order": "none", "layer_thickness_between_outermost_nuclei_Å": 1.89, "layer_strain_when_freed_percent": {"least": -0.7, "greatest": 0.1}, "layer_spacing_in_the_crystal_Å": 4.23, "shortest_contact_between_layers_Å": 2.83}, "ground_state": {"method": "r²SCAN+rVV10", "program": "dft", "energy_above_hull_meV_per_atom": 83, "magnetic_order": "none"}, "notes_on_the_results": {"notes": ["By an estimate from runs of rigid layers, the crystal would gain 3.2 meV/Å² by sliding its layers to another stacking.", "Where the edges lie is less sure than the gap, since other valleys may come close.", "In HSE06, by the DFT code, at the same positions and without spin–orbit coupling, the layer's gap is 3.47 eV, indirect by 0.47 eV. The crystal's gap in HSE06 is 3.10 eV.", "In the DFT code's r²SCAN+rVV10, the layer's gap is 2.14 eV with spin–orbit coupling and 2.13 eV without.", "The remaining notes are on the crystal's structure and ground state.", "The crystal's relaxation moved far from the starting structure.", "The crystal's relaxation began in space group C2/c with 6 atoms in the primitive cell, and ended within 0.03 Å of the higher symmetry of space group Cmce.", "The crystal lies 83 meV per atom above another structure of this formula, a measured one (COD 1530633) in space group Pnnm."]}, "run_times": {"this_property": ["r²SCAN+rVV10 single point, 15 runs: from 4 s (3 atoms, 64 k-points, cell with vacuum) to 15 s (6 atoms, 256 k-points) on 4 vCPUs, summing to 2.6 min.", "r²SCAN+rVV10 relaxation in a fixed cell, 4 runs (3 atoms, 64 k-points, cell with vacuum, 4 steps): 8 to 9 s each on 4 vCPUs (AMD EPYC), summing to 33 s.", "r²SCAN+rVV10 single point with band energies, 6 runs (3 atoms, 64 k-points, cell with vacuum): from 5 s (bands at 12 k-points) to 8 s (bands at 73 k-points) on 4 vCPUs (AMD EPYC), summing to 40 s.", "HSE06 single point with band energies, 2 runs: 10 s (6 atoms, 192 k-points, bands at 8 k-points) and 19 s (3 atoms, 144 k-points, bands at 4 k-points) on 16 vCPUs (AMD EPYC).", "r²SCAN+rVV10+SOC single point with band energies (3 atoms, 98 k-points, bands at 13 k-points, cell with vacuum): 11 s on 4 vCPUs (AMD EPYC).", "Together these used 24 vCPU-minutes."]}}